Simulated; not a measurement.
{"material": "anatase TiO₂ with 2 Al for Ti and 2 interstitial H in 8 formula units, in the lowest arrangement found, stress-free", "wanted": "its permittivity, soft modes and gap, as a capacitor's dielectric", "series": ["anatase TiO₂ with 2 Al for Ti in 8 formula units, made neutral, in the lowest arrangement found, stress-free: what makes it neutral changes", "anatase TiO₂ with n times 1 Al for Ti and 1 interstitial H, in the lowest arrangement found, stress-free: the share changes", "anatase TiO₂ with 2 M for Ti and 2 interstitial H in 8 formula units, in the lowest arrangement found, stress-free: M changes"], "method": "Plane-wave PAW DFT in VASP 6.6.1 (a patched build, r10), at 0 K and without spin, in a neutral periodic cell, Ti₆Al₂H₂O₁₆. It has a cutoff of 600 eV, mostly the GW potentials, a correction for Pulay stress, and 8 k-points, moved a quarter of a step off Γ. The learned potential PET-MAD relaxed all 266 distinct arrangements of the added and missing atoms. It then searched for distortions from 222 shaken starts, and PBEsol relaxed its lowest 6 minima and went on from the lowest. The arrangements had two searches, of which the second and longer favoured symmetric ones, and replaced the first only if PBEsol put it 3 meV per formula unit lower. As the cell repeats, its added Al atoms form endless sheets of sites under 4 Å apart. Each functional relaxed the atoms and the lattice itself, and went on downhill wherever a vibration at Γ was unstable, alone or with a strain, whose stiffness was taken from the learned potential. So only distortions with this cell's period were tried. Force constants are by central differences: along all 75 directions in PBEsol, and along the soft and polar ones (14 in r²SCAN+rVV10 and 14 in the LDA) in the others, with PBEsol's between the rest. Optical permittivities and Born charges are by perturbation theory, which VASP doesn't have for meta-GGAs. So each permittivity that is labelled r²SCAN+rVV10 has that functional's structure and forces, but PBEsol's optical part and Born charges on that structure. For fields of 1 MV/cm, the atoms are relaxed at fixed strain under the field's forces on their zero-field Born charges, with the symmetry that the field leaves. Gaps are on a finer mesh through Γ. A hybrid's is for the r²SCAN+rVV10 structure, as PBEsol's gap there plus the hybrid's change from it on a coarse mesh. The dielectric-dependent hybrid is PBE0 with its share of exact exchange set to 1 over PBEsol's mean optical permittivity there.", "definitions": "Permittivities are relative and at fixed strain, for one domain with classical ions at 0 K, and have no part from moving walls, hopping defects or carriers. a, b and c are the conventional axes of the ideal anatase structure, as this cell deforms them. Where it shears them, values along a, b and c are along the three perpendicular directions that lie nearest to them. A mean is a third of the trace. A numerical range is for every force constant being 0.1 eV/Å² stiffer or softer, and a permittivity is given as over a value where a direction that carries a dipole is too flat to resolve. The permittivity between two fields is the change in electric displacement over the change in field, each applied to the relaxed cell. An axis's soft mode is the lowest transverse vibration that gives at least a tenth of the ions' permittivity along it, or else the one that gives most. Where several give about a tenth, a slight change in the forces can change which that is. A negative frequency is an imaginary one. A polar distortion is one that allows a polarisation which the ions on their ideal sites wouldn't, and may be only a dopant's off-centring. Shifts are from the nearest ideal sites, less the anions' mean shift. Their polarisation has no part from the electrons, and includes that of the atoms that move around a dopant or vacancy, which isn't ferroelectricity. Space groups hold within 0.012 Å, and coordinations are Hoppe's effective ones. A cell's framework is the bonds of the cations on Ti's sites, up to 1.3 times each one's mean length. The cell counts as its phase while it keeps most of the ideal framework's bonds, gains few others, and keeps roughly its shape, so it may be tilted, distorted, or rebuilt around a dopant.", "known_errors": ["Against measurements, where the first method is judged by marks that were set beforehand. In these checks alone, a cell with any polar distortion counts as having a 1/ε of 0, since none of the measured crystals is ferroelectric.", "1/ε of rutile, anatase, SnO₂ and GeO₂ at room temperature, in r²SCAN+rVV10, PBEsol and the LDA: 7 values are off by a mean 27%, 31% and 21%, or with signs −23%, −31% and −19% (mark 20%). That misses.", "1/ε of rutile, titanates and BaZrO₃ under 50 K, in r²SCAN+rVV10, PBEsol and the LDA: 6 values are off by a mean 32%, 49% and 31%, or with signs −27%, −49% and −2.7% (mark 20%). That misses.", "1/ε between undoped oxides or their axes, in r²SCAN+rVV10, PBEsol and the LDA: 20 changes are off by 23%, 24% and 26% of their mean size (mark 50%); the sign is right in 20, 20 and 20 of 20 (mark 80%). That passes. Scored again afterwards, with each polar cell's own permittivity: 20 changes are off by 24%, 26% and 26% of their mean size; the sign is right in 20, 19 and 20 of 20.", "1/ε with doping or alloying, in rutile, perovskites and MgO, where Al in rutile has only a sign, in r²SCAN+rVV10, PBEsol and the LDA: 7 changes are off by 132%, 122% and 136% of their mean size (mark 50%); the sign is right in 8, 5 and 7 of 10 (mark 80%). That misses. Scored again afterwards, with each polar cell's own permittivity: 7 changes are off by 62%, 72% and 63% of their mean size; the sign is right in 8, 6 and 7 of 10.", "SrTiO₃'s permittivity between ±1 MV/cm at room temperature, from a fit that is probably extrapolated, and which of two directions in rutile a field lowers more, in r²SCAN+rVV10, PBEsol and the LDA: 1 value is off by 39%, 54% and 17%, or with signs 39%, 54% and 17% (mark 30%); the sign is right in 1, 1 and 1 of 1 (mark 100%). That misses.", "Undoped oxides' soft modes at room temperature, in r²SCAN+rVV10, PBEsol and the LDA: 11 values are off by a mean 17%, 27% and 15%, or with signs −14%, −27% and −9% (mark 15%). That misses.", "Undoped oxides' lattice constants at room temperature, in r²SCAN+rVV10, PBEsol and the LDA: 12 values are off by a mean 0.2%, 0.3% and 1.2%, or with signs −0.2%, −0.3% and −1.2% (mark 0.5%). That passes.", "Undoped oxides' optical permittivity, which for the first method is PBEsol's on its structure, in r²SCAN+rVV10, PBEsol and the LDA: 7 values are off by a mean 15%, 16% and 15%, or with signs 15%, 16% and 15% (mark 10%). That misses.", "Undoped oxides' gaps, mostly optical ones, in HSE06, the dielectric-dependent hybrid, r²SCAN+rVV10, PBEsol and the LDA: 18 values are off by a mean 8%, 6%, 29%, 42% and 40%, or with signs −2.6%, 3.0%, −29%, −42% and −40% (mark 10%); 11 changes are off by 38%, 20%, 38%, 48% and 43% of their mean size (mark 50%); the sign is right in 10, 11, 10, 9 and 10 of 11 (mark 80%). That passes.", "A ferroelectric cell's permittivity is that of one frozen domain. So a dopant or strain that makes it more polar can lower it here, and yet raise it at room temperature, by bringing the Curie point nearer. No such permittivity has a check against measurements.", "A finer k-mesh moved a soft mode's force constant by up to 0.1 eV/Å² in rutile, anatase and SrTiO₃, which is about 3% of a permittivity of 100, and 30% of one of 1,000. Equivalent axes can differ by as much. Four cases were repeated whole on finer meshes, which moved their gaps by under 1%.", "In the first 63 repeats in Quantum ESPRESSO, with other potentials, PBEsol's 1/ε differed by a median 3%. Soft crystals differed more: KTaO₃'s permittivity was about 330 here and 2,500 there, and BaO's 109 and 75.", "A doped cell is one arrangement, and not an average over them. So the arrangement, and the cell's shape, can decide the sign of a change, and of a trend with the share.", "The learned potential slightly favours polar forms. Of the first 135 cells that were searched again from another seed, two ended lower, by 1 and 4 meV per formula unit. "], "static_permittivity_along_a_b_c": {"r²SCAN+rVV10": [36.2, 36.2, 16.0], "PBEsol": [37.0, 37.0, 16.7], "LDA": [32.1, 32.1, 15.9]}, "mean_static_permittivity": {"r²SCAN+rVV10": 29.5, "PBEsol": 30.2, "LDA": 26.7}, "optical_permittivity_along_a_b_c": {"PBEsol on the r²SCAN+rVV10 structure": [5.98, 5.98, 5.0], "PBEsol": [5.98, 5.98, 5.01], "LDA": [6.02, 6.02, 5.02]}, "along b (the most polarisable axis in PBEsol)": {"static_permittivity's_numerical_range": {"r²SCAN+rVV10": [35.7, 36.8], "PBEsol": [36.5, 37.5], "LDA": [31.8, 32.6]}, "permittivity_between_fields_of_±1_MV_per_cm": {"r²SCAN+rVV10": 36.1, "PBEsol": 36.8, "LDA": 32.1}, "polarisation_gained_in_each_field_uC_per_cm2": {"r²SCAN+rVV10": [3.1, 3.13], "PBEsol": [3.15, 3.19], "LDA": [2.75, 2.76]}, "energy_stored_in_each_field_J_per_cm3": {"r²SCAN+rVV10": [1.53, 1.57], "PBEsol": [1.57, 1.59], "LDA": [1.37, 1.38]}}, "soft_mode_along_a_b_c_per_cm": {"r²SCAN+rVV10": [267, 267, 322], "PBEsol": [257, 257, 311], "LDA": [264, 264, 324]}, "its_share_of_the_ions'_permittivity": {"r²SCAN+rVV10": [0.15, 0.15, 0.32], "PBEsol": [0.16, 0.16, 0.3], "LDA": [0.2, 0.2, 0.21]}, "the_cell's_lowest_and_highest_optical_vibration_per_cm": {"PBEsol": [73, 3001]}, "gap_eV": {"r²SCAN+rVV10": 2.6, "PBEsol": 2.22, "LDA": 2.21, "HSE06": 3.77, "dielectric-dependent hybrid": 3.82}, "dielectric-dependent_hybrid's_share_of_exact_exchange": 0.177, "space_group": {"r²SCAN+rVV10": "P2_1, barely polar", "PBEsol": "P2_1, barely polar", "LDA": "P2_1, whose arrangement is itself polar"}, "a_b_c_A": {"r²SCAN+rVV10": [3.719, 3.719, 9.572], "PBEsol": [3.709, 3.709, 9.637], "LDA": [3.675, 3.675, 9.56]}, "angles_deg": {"r²SCAN+rVV10": [89.7, 90.3, 89.9], "PBEsol": [89.7, 90.3, 89.9], "LDA": [89.8, 90.2, 89.9]}, "volume_per_formula_unit_A3": {"r²SCAN+rVV10": 33.1, "PBEsol": 33.14, "LDA": 32.28}, "mean_polar_shift_of_Ti_along_a_b_c_A": {"r²SCAN+rVV10": [0.024, 0.024, 0.0], "PBEsol": [0.023, 0.023, 0.0], "LDA": [0.021, 0.021, 0.0]}, "polarisation_of_the_ions'_shifts_by_formal_charges_uC_per_cm2": {"r²SCAN+rVV10": 0.3, "PBEsol": 0.7, "LDA": 1.4}, "what_explains_them_in_r²SCAN+rVV10": {"by_element": {"Ti": {"mean_bond_A": 1.935, "shortest_bond_A": 1.879, "coordination": 5.7, "largest_shift_A": 0.12, "mean_PBEsol_born_charge_along_a_b_c_e": [6.51, 6.51, 4.65]}, "Al": {"mean_bond_A": 1.9, "shortest_bond_A": 1.859, "coordination": 5.8, "largest_shift_A": 0.09, "mean_PBEsol_born_charge_along_a_b_c_e": [2.78, 2.78, 3.97]}, "O": {"largest_shift_A": 0.51, "mean_PBEsol_born_charge_along_a_b_c_e": [-2.88, -2.88, -2.3]}, "H": {"mean_bond_A": 0.986, "shortest_bond_A": 0.986, "coordination": 1.0, "largest_shift_A": 0.52, "mean_PBEsol_born_charge_along_a_b_c_e": [0.75, 0.75, 0.46]}}, "framework's_bonds": {"ideal": 48, "lost": 0, "new": 0}, "valence_edge": {"over_the_mean_potential_at_the_oxygen_cores_eV": 122.37, "elements'_shares": {"O": 0.97}}, "conduction_edge": {"over_the_mean_potential_at_the_oxygen_cores_eV": 124.97, "elements'_shares": {"Ti": 0.98}}}, "changes": {"from": "anatase TiO₂, stress-free", "1000 over the mean static permittivity": {"r²SCAN+rVV10": 13.0, "PBEsol": 13.8, "LDA": 15.0, "methods_agree_on_the_sign": "yes"}, "the permittivity between fields of ±1 MV/cm along the most polarisable axis": {"r²SCAN+rVV10": -21.2, "PBEsol": -25.8, "LDA": -21.0, "methods_agree_on_the_sign": "yes"}, "the gap, in eV": {"r²SCAN+rVV10": 0.05, "PBEsol": 0.08, "LDA": 0.1, "HSE06": 0.08, "dielectric-dependent hybrid": 0.32, "methods_agree_on_the_sign": "yes"}}, "r²SCAN+rVV10_structure": {"cell_A": [[3.723, 3.723, 0.0], [3.715, -3.715, -0.019], [0.024, -0.024, -9.572]], "fractional_positions": {"Ti": "0.0081 0.5041 0.5020; 0.5127 0.0091 0.4900; 0.0127 0.9909 0.0100; 0.2599 0.7560 0.7481; 0.7599 0.2440 0.7519; 0.5081 0.4959 0.9980", "Al": "0.2531 0.2335 0.2499; 0.7531 0.7665 0.2501", "O": "0.9356 0.4408 0.2738; 0.0107 0.5005 0.7025; 0.0114 0.0013 0.7937; 0.5475 0.0494 0.2866; 0.2688 0.2432 0.0543; 0.2438 0.2514 0.4454; 0.5114 0.9987 0.7063; 0.0475 0.9506 0.2134; 0.2659 0.7512 0.5379; 0.2477 0.7395 0.9544; 0.5107 0.4995 0.7975; 0.7477 0.2605 0.5456; 0.7438 0.7486 0.0546; 0.7688 0.7568 0.4457; 0.7659 0.2488 0.9621; 0.4356 0.5592 0.2262", "H": "0.3048 0.6934 0.2237; 0.8048 0.3066 0.2763"}}, "run_times": ["a search with the learned potential PET-MAD (26 atoms): 134 s on 16 vCPUs (Intel Xeon).", "a search with the learned potential PET-MAD (26 atoms): 288 s on 32 vCPUs (AMD EPYC).", "PBEsol relaxation in VASP, 7 runs (26 atoms): 130 to 235 s each on 16 vCPUs (AMD EPYC, Intel Xeon).", "PBEsol forces on displaced atoms in VASP, 4 runs (26 atoms): 704 to 1,106 s each on 16 vCPUs (AMD EPYC, Intel Xeon).", "r²SCAN+rVV10 relaxation in VASP (26 atoms): 922 s on 16 vCPUs (AMD EPYC).", "PBEsol permittivity and Born charges by perturbation theory in VASP, 2 runs (26 atoms): 454 to 612 s each on 16 vCPUs (AMD EPYC).", "r²SCAN+rVV10 forces on displaced atoms in VASP, 4 runs (26 atoms): 378 to 756 s each on 16 vCPUs (AMD EPYC, Intel Xeon).", "r²SCAN+rVV10 relaxation under constant forces in VASP, 2 runs (26 atoms): 1,111 to 1,365 s each on 16 vCPUs (AMD EPYC).", "r²SCAN+rVV10 levels on a fine mesh in VASP (26 atoms): 651 s on 16 vCPUs (AMD EPYC).", "PBEsol relaxation under constant forces in VASP, 2 runs (26 atoms): 144 to 168 s each on 16 vCPUs (AMD EPYC).", "PBEsol levels on a fine mesh in VASP, 2 runs (26 atoms): 216 to 240 s each on 16 vCPUs (AMD EPYC, Intel Xeon).", "LDA relaxation in VASP (26 atoms): 167 s on 16 vCPUs (AMD EPYC).", "LDA forces on displaced atoms in VASP, 2 runs (26 atoms): 70 to 460 s each on 16 vCPUs (Intel Xeon).", "LDA permittivity and Born charges by perturbation theory in VASP (26 atoms): 603 s on 16 vCPUs (AMD EPYC).", "LDA relaxation under constant forces in VASP, 2 runs (26 atoms): 102 to 175 s each on 16 vCPUs (AMD EPYC, Intel Xeon).", "LDA levels on a fine mesh in VASP (26 atoms): 154 s on 16 vCPUs (Intel Xeon).", "HSE06 single point in VASP (26 atoms): 534 s on 32 vCPUs (Intel Xeon).", "dielectric-dependent hybrid single point in VASP (26 atoms): 613 s on 32 vCPUs (AMD EPYC)."]}